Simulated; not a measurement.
{"formula": "VFeB", "space_group": "P-62m", "property": "relaxed structure and formation energy", "method": {"name": "r²SCAN", "program": "dft", "known_error": "On magnetic metals in our tests, it missed measured formation enthalpies by 0.08 eV per atom and volumes by 2% on average. Its competing phases and elements may have used any of our builds. Put on one zero, their energies agreed within 0.13 meV per atom in nine of ten, but about one magnetic run in fifty ended in another state."}, "notes": ["A learned potential took the relaxation's first steps, and DFT finished it. No distortion of lower symmetry was looked for, except any that an order of spins or orbitals brings, so the crystal may be unstable against one.", "The hull is built from a list of measured and predicted phases of these elements, in the same method. Most of those were relaxed by a learned potential and then loosely by DFT, which in a few left the potential's cell as it was.", "In our tests the cohesive energies of 22 transition metals missed by 0.4 eV per atom on average, and a compound carries its elements' errors in proportion.", "The states at the Fermi level are averaged over about 0.1 eV.", "A label such as B1 counts that element's sites, in the structure's order.", "The formation energy is relative to bcc V, ferromagnetic bcc Fe and α-rhombohedral B.", "r²SCAN puts the magnetic metals Cr, Fe and Co too low in energy beside many of their compounds, so one that has been made can seem unstable, most of all where that element is among its competing phases. In our tests, the formation energies of CoSb, Co₂P, Zr₂Co, HfCo₂, FeGe, FeSi and Cr₃Si lay about 0.1 to 0.2 eV per atom above measured ones, but those of Pt's alloys with Cr or Fe (CrPt₃, FePt, FePt₃ and Fe₃Pt) lay about as far below.", "A non-collinear magnetic order, of which none was calculated, may be lower.", "r²SCAN can give a metal moments that are too large, or that the real one lacks, and can choose the wrong order."], "values": {"formation_energy_eV_per_atom": -0.501, "energy_above_hull_meV_per_atom": 111, "cohesive_energy_eV_per_atom": 5.68, "band_gap_eV": 0.0, "states_at_fermi_level_per_eV_per_atom": 0.59, "unenhanced_sommerfeld_coefficient_mJ_per_K2_per_mol_of_atoms": 1.38, "density_g_per_cm3": 6.86, "volume_Å3_per_atom": 9.49, "magnetic_order": "antiferromagnetic", "kind_of_order_is_decided_in_this_method": true, "net_moment_μB_per_formula_unit": 0.0, "dimensions_of_bonding": 3, "is_polar": false, "nearest_neighbours_Å": {"Fe–B": 2.07, "V–B": 2.29}, "neighbours": {"V": "5 B (4 at 2.29 and 1 at 2.36 Å), 6 Fe (2 at 2.45 and 4 at 2.54 Å) and 6 V (2 at 2.97 and 4 at 3.01 Å)", "Fe": "4 B (2 at 2.07 and 2 at 2.20 Å), 6 V (2 at 2.45 and 4 at 2.54 Å) and 2 Fe at 2.50 Å [FeB₄ tetrahedron, angles 92 to 117°]", "B1": "6 Fe at 2.07 Å and 3 V at 2.36 Å [BFe₆V₃ tricapped trigonal prism]", "B2": "3 Fe at 2.20 Å and 6 V at 2.29 Å"}, "lowest_mixture_of_other_formulas": [{"formula": "VB", "space_group": "Cmcm", "share_of_atoms": 0.667, "formation_energy_eV_per_atom": -0.917, "structure_is_from": "the Materials Project"}, {"formula": "Fe", "share_of_atoms": 0.333}], "energy_above_that_mixture_meV_per_atom": 111}, "structure": {"cell": {"a": 5.758, "c": 2.974}, "sites": [["V", "3f", 0.4106, 0, 0], ["Fe", "3g", 0.7497, 0, 0.5], ["B", "1a", 0, 0, 0], ["B", "2d", "1/3", "2/3", 0.5]], "relaxed_in": "r²SCAN", "before_relaxation": {"source": "a guess, made by putting other elements into another crystal's structure, and relaxing or resizing it with learned potentials", "space_group": "P-62m", "cell": {"a": 5.73, "c": 2.962}, "sites": [["V", "3f", 0.4118, 0, 0], ["Fe", "3g", 0.7491, 0, 0.5], ["B", "1a", 0, 0, 0], ["B", "2d", "1/3", "2/3", 0.5]]}}, "notes_on_the_results": {"notes": ["Another structure of this formula, one from Alexandria in space group Pmma, lies 4 meV per atom above the crystal, which counts as a tie, and has nearly the same volume.", "The relaxed crystal is itself among the listed phases, one built by analogy with a form of TaFeB."]}, "run_times": {"relaxation_and_ground_state": ["The learned potential PET-OMat, first guess at the structure, which DFT may not use (9 atoms): 7 s on 4 vCPUs (AMD EPYC).", "r²SCAN single point, 11 runs: from 6 s (9 atoms, 432 k-points, light settings) to 36 s (9 atoms, 1,377 k-points, spin-polarised) on 4 vCPUs (AMD EPYC), summing to 3.9 min.", "r²SCAN single point, 13 runs (spin-polarised): from 10 s (18 atoms, 216 k-points, light settings) to 36 s (18 atoms, 850 k-points) on 16 vCPUs (AMD EPYC), summing to 4.7 min.", "r²SCAN relaxation, 7 runs (spin-polarised): from 14 s (9 atoms, 637 k-points, 6 steps) to 88 s (18 atoms, 245 k-points, 11 steps) on 16 vCPUs (AMD EPYC), summing to 3.7 min.", "r²SCAN single point (9 atoms, 432 k-points, spin-polarised, light settings): 24 s on 4 vCPUs (AMD EPYC).", "r²SCAN relaxation, with its SCF unconverged (18 atoms, 245 k-points, spin-polarised): 3.8 min on 16 vCPUs (AMD EPYC).", "r²SCAN relaxation (18 atoms, 245 k-points, spin-polarised, 3 steps): 8.0 min on 16 vCPUs (AMD EPYC).", "r²SCAN single point with band energies (18 atoms, 850 k-points, bands at 246 k-points, spin-polarised): 67 s on 16 vCPUs (AMD EPYC).", "Together these used 5.9 vCPU-hours."]}}